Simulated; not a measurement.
{"series": "Ions by the loss of X from Y(NMe2)2X, in the gas", "what_changes": "the ligand X", "about": "These values are gathered from the members' own records, and the series may have further members that aren't given here. A pair of members is compared in the methods that have both. The methods disagree on it if two put it in opposite orders, each by more than any stated margin, and it's otherwise too close to tell if one is within that margin. Signs are counted likewise. A percentage is null where the mean size is within the margin. Agreement between methods doesn't show that they're right.", "quantities": [{"quantity": "the threshold at 0 K of dissociative attachment, with the electron on what is lost, in eV", "methods_and_checks": ["A threshold is the least energy that an electron has to bring for the parts at rest, with no barrier or resonance calculated, and a negative one means that the step gives out energy. Single points in PySCF, in a triple-zeta basis with diffuse functions (quadruple zeta for CCSD(T)), on ωB97X-D3(BJ) structures, with a shared spin–orbit shift and, unless the value is vertical, zero-point energy. A member may never have been made. Each ion has the lowest form that any start reached. Other isomers weren't searched for, and may lie lower. Thresholds of attachment aren't checked against measurements."], "members": [{"member": "e⁻ + YH(NMe2)2 → Y(NMe2)2 + H⁻ (X = H)", "ωB97M-V": 2.4, "PBE0-D3(BJ)": 2.32, "r²SCAN-D4": 2.27, "B2GP-PLYP-D3(BJ)": 2.45, "CCSD(T)": 2.32}, {"member": "e⁻ + Y(NH2)(NMe2)2 → Y(NMe2)2 + NH2⁻ (X = NH2, amido)", "ωB97M-V": 3.55, "PBE0-D3(BJ)": 3.45, "r²SCAN-D4": 3.4, "B2GP-PLYP-D3(BJ)": 3.47, "CCSD(T)": 3.42}, {"member": "e⁻ + Y(NMe2)3 → Y(NMe2)2 + NMe2⁻ (X = NMe2, dimethylamido)", "ωB97M-V": 3.1, "PBE0-D3(BJ)": 2.94, "r²SCAN-D4": 2.87, "B2GP-PLYP-D3(BJ)": 3.08}, {"member": "e⁻ + Y(NMe2)2(OH) → Y(NMe2)2 + OH⁻ (X = OH, hydroxo)", "ωB97M-V": 3.74, "PBE0-D3(BJ)": 3.59, "r²SCAN-D4": 3.58, "B2GP-PLYP-D3(BJ)": 3.62, "CCSD(T)": 3.63}], "agreement": {"margin": 0.05, "all methods": {"on_each_member's_sign": {"agree": 4, "disagree": 0}, "on_each_pair's_order": {"agree": 6, "disagree": 0}}, "PBE0-D3(BJ) against ωB97M-V": {"on_each_member's_sign": {"agree": 4, "disagree": 0}, "on_each_pair's_order": {"agree": 6, "disagree": 0}, "mean_difference": -0.123, "mean_absolute_difference_as_percent_of_the_mean_size": 3.8, "mean_absolute_difference_in_changes_between_members_as_percent_of_their_mean_size": 6.5}, "r²SCAN-D4 against ωB97M-V": {"on_each_member's_sign": {"agree": 4, "disagree": 0}, "on_each_pair's_order": {"agree": 6, "disagree": 0}, "mean_difference": -0.167, "mean_absolute_difference_as_percent_of_the_mean_size": 5.2, "mean_absolute_difference_in_changes_between_members_as_percent_of_their_mean_size": 6.9}, "B2GP-PLYP-D3(BJ) against ωB97M-V": {"on_each_member's_sign": {"agree": 4, "disagree": 0}, "on_each_pair's_order": {"agree": 6, "disagree": 0}, "mean_difference": -0.0425, "mean_absolute_difference_as_percent_of_the_mean_size": 2.1, "mean_absolute_difference_in_changes_between_members_as_percent_of_their_mean_size": 12.8}, "CCSD(T) against ωB97M-V": {"on_each_member's_sign": {"agree": 3, "disagree": 0}, "on_each_pair's_order": {"agree": 3, "disagree": 0}, "mean_difference": -0.107, "mean_absolute_difference_as_percent_of_the_mean_size": 3.3, "mean_absolute_difference_in_changes_between_members_as_percent_of_their_mean_size": 3.7}}}, {"quantity": "the threshold at 0 K of dissociative ionisation, in eV", "methods_and_checks": ["A threshold is the least energy that an electron has to bring for the parts at rest, with no barrier or resonance calculated, and a negative one means that the step gives out energy. Single points in PySCF, in a triple-zeta basis with diffuse functions (quadruple zeta for CCSD(T)), on ωB97X-D3(BJ) structures, with a shared spin–orbit shift and, unless the value is vertical, zero-point energy. A member may never have been made. Each ion has the lowest form that any start reached. Other isomers weren't searched for, and may lie lower. The check that follows covers only the members that are marked as within it. On 16 measured thresholds of dissociative ionisation (of halomethanes, three hydrides and three carbonyls), ωB97M-V is off by a mean of 0.25 eV (2.1%), which passes the limit of 3% that was set beforehand, as do its trends."], "members": [{"member": "e⁻ + YH(NMe2)2 → Y(NMe2)2⁺ + H + 2 e⁻ (X = H)", "ωB97M-V": 8.28, "PBE0-D3(BJ)": 8.08, "r²SCAN-D4": 8.08, "B2GP-PLYP-D3(BJ)": 8.13, "CCSD(T)": 8.27}, {"member": "e⁻ + Y(NH2)(NMe2)2 → Y(NMe2)2⁺ + NH2 + 2 e⁻ (X = NH2, amido)", "ωB97M-V": 9.34, "PBE0-D3(BJ)": 9.16, "r²SCAN-D4": 9.06, "B2GP-PLYP-D3(BJ)": 9.28, "CCSD(T)": 9.37}, {"member": "e⁻ + Y(NMe2)3 → Y(NMe2)2⁺ + NMe2 + 2 e⁻ (X = NMe2, dimethylamido)", "ωB97M-V": 8.69, "PBE0-D3(BJ)": 8.51, "r²SCAN-D4": 8.4, "B2GP-PLYP-D3(BJ)": 8.71}, {"member": "e⁻ + Y(NMe2)2(OH) → Y(NMe2)2⁺ + OH + 2 e⁻ (X = OH, hydroxo)", "ωB97M-V": 10.56, "PBE0-D3(BJ)": 10.34, "r²SCAN-D4": 10.33, "B2GP-PLYP-D3(BJ)": 10.53, "CCSD(T)": 10.64}], "agreement": {"margin": 0.05, "all methods": {"on_each_member's_sign": {"agree": 4, "disagree": 0}, "on_each_pair's_order": {"agree": 6, "disagree": 0}}, "PBE0-D3(BJ) against ωB97M-V": {"on_each_member's_sign": {"agree": 4, "disagree": 0}, "on_each_pair's_order": {"agree": 6, "disagree": 0}, "mean_difference": -0.195, "mean_absolute_difference_as_percent_of_the_mean_size": 2.1, "mean_absolute_difference_in_changes_between_members_as_percent_of_their_mean_size": 1.9}, "r²SCAN-D4 against ωB97M-V": {"on_each_member's_sign": {"agree": 4, "disagree": 0}, "on_each_pair's_order": {"agree": 6, "disagree": 0}, "mean_difference": -0.25, "mean_absolute_difference_as_percent_of_the_mean_size": 2.7, "mean_absolute_difference_in_changes_between_members_as_percent_of_their_mean_size": 4.3}, "B2GP-PLYP-D3(BJ) against ωB97M-V": {"on_each_member's_sign": {"agree": 4, "disagree": 0}, "on_each_pair's_order": {"agree": 6, "disagree": 0}, "mean_difference": -0.055, "mean_absolute_difference_as_percent_of_the_mean_size": 0.7, "mean_absolute_difference_in_changes_between_members_as_percent_of_their_mean_size": 7.2}, "CCSD(T) against ωB97M-V": {"on_each_member's_sign": {"agree": 3, "disagree": 0}, "on_each_pair's_order": {"agree": 3, "disagree": 0}, "mean_difference": 0.0333, "mean_absolute_difference_as_percent_of_the_mean_size": 0.4, "mean_absolute_difference_in_changes_between_members_as_percent_of_their_mean_size": 3.9}}}, {"quantity": "the threshold at 0 K of dissociative attachment, with the electron on what remains, in eV", "methods_and_checks": ["A threshold is the least energy that an electron has to bring for the parts at rest, with no barrier or resonance calculated, and a negative one means that the step gives out energy. Single points in PySCF, in a triple-zeta basis with diffuse functions (quadruple zeta for CCSD(T)), on ωB97X-D3(BJ) structures, with a shared spin–orbit shift and, unless the value is vertical, zero-point energy. A member may never have been made. Each ion has the lowest form that any start reached. Other isomers weren't searched for, and may lie lower. Thresholds of attachment aren't checked against measurements."], "members": [{"member": "e⁻ + YH(NMe2)2 → Y(NMe2)2⁻ + H (X = H)", "ωB97M-V": 2.4, "PBE0-D3(BJ)": 2.29, "r²SCAN-D4": 2.37, "B2GP-PLYP-D3(BJ)": 2.27, "CCSD(T)": 2.13}, {"member": "e⁻ + Y(NH2)(NMe2)2 → Y(NMe2)2⁻ + NH2 (X = NH2, amido)", "ωB97M-V": 3.46, "PBE0-D3(BJ)": 3.37, "r²SCAN-D4": 3.35, "B2GP-PLYP-D3(BJ)": 3.42, "CCSD(T)": 3.23}, {"member": "e⁻ + Y(NMe2)3 → Y(NMe2)2⁻ + NMe2 (X = NMe2, dimethylamido)", "ωB97M-V": 2.81, "PBE0-D3(BJ)": 2.72, "r²SCAN-D4": 2.69, "B2GP-PLYP-D3(BJ)": 2.85}, {"member": "e⁻ + Y(NMe2)2(OH) → Y(NMe2)2⁻ + OH (X = OH, hydroxo)", "ωB97M-V": 4.68, "PBE0-D3(BJ)": 4.55, "r²SCAN-D4": 4.61, "B2GP-PLYP-D3(BJ)": 4.67, "CCSD(T)": 4.5}], "agreement": {"margin": 0.05, "all methods": {"on_each_member's_sign": {"agree": 4, "disagree": 0}, "on_each_pair's_order": {"agree": 6, "disagree": 0}}, "PBE0-D3(BJ) against ωB97M-V": {"on_each_member's_sign": {"agree": 4, "disagree": 0}, "on_each_pair's_order": {"agree": 6, "disagree": 0}, "mean_difference": -0.105, "mean_absolute_difference_as_percent_of_the_mean_size": 3.1, "mean_absolute_difference_in_changes_between_members_as_percent_of_their_mean_size": 1.9}, "r²SCAN-D4 against ωB97M-V": {"on_each_member's_sign": {"agree": 4, "disagree": 0}, "on_each_pair's_order": {"agree": 6, "disagree": 0}, "mean_difference": -0.0825, "mean_absolute_difference_as_percent_of_the_mean_size": 2.5, "mean_absolute_difference_in_changes_between_members_as_percent_of_their_mean_size": 4.1}, "B2GP-PLYP-D3(BJ) against ωB97M-V": {"on_each_member's_sign": {"agree": 4, "disagree": 0}, "on_each_pair's_order": {"agree": 6, "disagree": 0}, "mean_difference": -0.035, "mean_absolute_difference_as_percent_of_the_mean_size": 1.6, "mean_absolute_difference_in_changes_between_members_as_percent_of_their_mean_size": 7.2}, "CCSD(T) against ωB97M-V": {"on_each_member's_sign": {"agree": 3, "disagree": 0}, "on_each_pair's_order": {"agree": 3, "disagree": 0}, "mean_difference": -0.227, "mean_absolute_difference_as_percent_of_the_mean_size": 6.5, "mean_absolute_difference_in_changes_between_members_as_percent_of_their_mean_size": 3.9}}}]}